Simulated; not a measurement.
{"formula": "TlGeBrF2", "space_group": "P2_1/m", "property": "orbital make-up of the electronic states", "method": {"name": "r²SCAN+rVV10, with Löwdin's projections of the states", "program": "our DFT code", "known_error": "In our tests on 61 crystals, our DFT code and VASP agreed within 0.05 eV on a centre and 1 point on a share nine times in ten, but another choice of orbitals often changes a share by 10 to 60% of itself, and typically moves a centre by 0.1 eV, or by 0.3 for an early metal's d and 0.7 for a metal's p."}, "notes": ["Our DFT code projects the states on free atoms' orbitals, made orthogonal by Löwdin's method, and our own script averages over energy, so counts and shares are approximate.", "A shell's centre is the mean energy of the middle 80% of its filled states, over all its element's atoms, and its marks are the means around their 10% and 90% points. Its count includes its share of the bonds, so a formally empty shell has one too.", "What a shell has below the lowest energy that is counted, as in the 2s bands of N, O and F, is left out, so its count can be short.", "Energies are from the valence-band top, and states are counted down to −12 eV, or −17 for Tl 6s and Ge 4s. A shell may have gaps between its marks, so its centre is a mean and needn't be a level. Weight in a distant band can pull a mark far out, and the centre too.", "The shares of the highest filled and the lowest empty state are means over any states that are degenerate with them. Those within 0.3 eV can differ, since a flatter band nearby can outweigh that state.", "The rest of the states lies in shells that aren't named, such as most elements' outer s, or in no orbital, as between the atoms.", "These states are calculated without spin–orbit coupling, which would split Br 4p and Tl 6p.", "The remaining notes are on the crystal's structure and ground state.", "Without spin–orbit coupling, the gap in r²SCAN+rVV10 of a halide of Tl or Pb is typically about 10% too narrow.", "With spin–orbit coupling a gap in r²SCAN+rVV10 is usually too narrow, so it needn't be nearer the real one than the gap without."], "values": {"filled_shells": {"Tl 6s": {"electrons_per_atom": 1.9, "centre_eV": -3.14, "lower_mark_eV": -5.6, "upper_mark_eV": -0.9}, "Tl 6p": {"electrons_per_atom": 0.5, "centre_eV": -3.06, "lower_mark_eV": -5.3, "upper_mark_eV": -1.2}, "Ge 4s": {"electrons_per_atom": 1.6, "centre_eV": -4.95, "lower_mark_eV": -8.2, "upper_mark_eV": -0.5}, "Ge 4p": {"electrons_per_atom": 1.2, "centre_eV": -3.42, "lower_mark_eV": -5.4, "upper_mark_eV": -0.6}, "Br 4p": {"electrons_per_atom": 5.3, "centre_eV": -1.84, "lower_mark_eV": -4.0, "upper_mark_eV": -0.6}, "F 2p": {"electrons_per_atom": 5.6, "centre_eV": -4.42, "lower_mark_eV": -6.7, "upper_mark_eV": -2.7}}, "shares_within_0.3_eV_of_the_valence_band_top_percent": {"Br 4p": 45, "Ge 4s": 22, "Ge 4p": 14, "F 2p": 9, "Tl 6s": 7, "Tl 6p": 2, "the rest": 1}, "shares_within_0.3_eV_of_the_conduction_band_bottom_percent": {"Ge 4p": 57, "Tl 6p": 21, "F 2p": 6, "Br 4p": 4, "Ge 4s": 1, "the rest": 10}, "shares_of_the_highest_filled_state_percent": {"Br 4p": 45, "Ge 4s": 20, "Tl 6s": 12, "Ge 4p": 11, "F 2p": 11, "Tl 6p": 1, "the rest": 1}, "shares_of_the_lowest_empty_state_percent": {"Ge 4p": 48, "Tl 6p": 33, "F 2p": 4, "Br 4p": 3, "Ge 4s": 2, "the rest": 10}}, "structure": {"cell": {"a": 5.772, "b": 6.136, "c": 7.239, "beta": 114.04}, "sites": [["Tl", "2e", 0.1815, 0.25, 0.3453], ["Ge", "2e", 0.3315, 0.25, 0.8947], ["Br", "2e", 0.7559, 0.25, 0.8404], ["F", "4f", 0.2077, 0.0367, 0.7027]], "relaxed_in": "r²SCAN+rVV10", "starting_structure": "a calculated one, made by putting other elements into a structure from the Materials Project or the Crystallography Open Database and relaxing it with the learned potential PET-OMat"}, "ground_state": {"method": "r²SCAN+rVV10", "program": "our DFT code", "energy_above_hull_meV_per_atom": 63, "magnetic_order": "none"}, "run_times": {"this_property": ["Our DFT code, r²SCAN+rVV10 single point with density of states (10 atoms, 80 k-points, 891-point k-mesh for the density of states): 32 s on 16 vCPUs (Intel Xeon)."]}}